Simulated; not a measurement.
{"formula": "V6CrSn", "space_group": "Pm-3", "property": "Mössbauer parameters", "of": {"nucleus": "119Sn"}, "method": {"name": "r²SCAN", "program": "dft", "known_error": "In our tests its isomer shifts missed 27 measured ones by 0.12 mm/s on average, and its splittings were typically a quarter off, and too large for tin(II)."}, "notes": ["The parameters are for atoms at rest. Velocities are for the γ ray of 23.87 keV.", "The hyperfine field rests on the calculated magnetic order, leaves out its orbital and dipolar parts, and isn't given as a value. At Sb in Pd₂MnSb it was 15% too large (Phys. Rev. C 13, OSTI 7362589).", "The isomer shift is against CaSnO₃ or SnO₂, from the density at the nucleus by a straight line that is fitted to the measured shifts of 27 sites. How well it ranks similar crystals hasn't been tested.", "The values leave out spin–orbit coupling.", "The remaining notes are on the crystal's structure and ground state.", "r²SCAN puts the magnetic metals Cr, Fe and Co too low in energy beside many of their compounds, so one that has been made can seem unstable, most of all where that element is among its competing phases.", "r²SCAN can give a metal moments that are too large, or that the real one lacks, and can choose the wrong order."], "values": {"sites": {"Sn": {"isomer_shift_mm_per_s": 1.51, "quadrupole_splitting_mm_per_s": 0, "contact_hyperfine_field_T": null}}}, "structure": {"cell": {"a": 4.835}, "sites": [["V", "6f", 0.2358, 0, 0.5], ["Cr", "1a", 0, 0, 0], ["Sn", "1b", 0.5, 0.5, 0.5]], "relaxed_in": "r²SCAN", "starting_structure": "a guess, made by putting other elements into a known structure and scaling its cell"}, "ground_state": {"method": "r²SCAN", "program": "dft", "energy_above_hull_meV_per_atom": 54, "magnetic_order": "ferrimagnetic"}, "notes_on_the_results": {"notes": ["At Sn the calculation gives a contact hyperfine field of size 8.9 T.", "By Löwdin's projections, Sn's valence shell holds 1.33 s and 3.36 p electrons. These counts move charge from anions to cations, so they compare only between sites with like neighbours, and to about 0.03 electron. In a few test crystals an s electron was worth about +3.6 mm/s of shift, and a p electron −0.4."]}, "run_times": {"this_property": ["r²SCAN single point with electric field gradients, 2 runs (8 atoms, spin-polarised): 28 s (13×13×13 k-mesh) and 44 s (3,456 k-points) on 16 vCPUs (AMD EPYC).", "r²SCAN single point (8 atoms, 864 k-points, spin-polarised): 60 s on 4 vCPUs (AMD EPYC).", "Together these used 23 vCPU-minutes."]}}